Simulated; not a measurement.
{"material": "amorphous SiO₂/largely crystalline HfO₂ with an oxide layer of 75% Ge and 25% Pr", "family": "dipole layers between amorphous silica and largely crystalline hafnia", "design": {"dopant": "Ge", "codopant": "Pr", "share": 25}, "added_cations_1e14_per_cm2": {"Ge": 5.44, "Pr": 1.81}, "method": "Learned potentials made this structure. NEP89 quenched the two films, and PET-MAD relaxed them, and then, with every mass set to 25 u, melted the middle of the stack at 5000 K, held it at 3200 K for 4.5 ps, cooled it to 1400 K in 9 ps and then to 100 K, and relaxed it. r²SCAN in our DFT code at 500 eV (PAW, Γ point, dipole correction) then relaxed it for up to 12 steps, towards 0.12 eV/Å. Atoms tagged 0 stayed where the potentials put them, and those tagged 2 moved as one body. The undoped stacks' and crystalline oxides' values were calculated beforehand in our DFT code, with the same PAW files. A threshold shift is the vacuum step of a blank, which is the same stack with a layer of HfO₂, less this stack's. The learned potential is poor for open 4f shells, so it melted La in place of Pr, and only the DFT relaxation tells the two apart. There Pr is trivalent, with its 4f electrons held in the core, so their levels are left out of the gap.", "check_against_measurements": "This method missed its check: for six elements, differences between mean shifts were 0.32 V off, where 0.25 was allowed and predicting no change gives 0.44. That supports a large change's direction, and not its size. The other quantities are unchecked. No measured shift was compared for Ge. No measured shift was compared for Pr.", "limits": "There is no silicon channel, gate metal or fixed charge, and the layer was put at the interface by hand. The potentials have no explicit long-range electrostatics. PET-MAD's energies favour large dipoles more than r²SCAN's do, so it probably exaggerates differences between layers. The slab's free faces can set its gap. The melt's height is fixed by an assumed volume for each oxide, which the added thickness mostly repeats.", "note": "This is one small glass. Its step scatters from glass to glass by 0.6 to 1.2 V, depending on the layer, so only the mean of many is a prediction. A state's shares are as our DFT code divides it among the atoms, and another division would give other shares.", "caution": "Some of these results are doubtful; see the notes after them.", "zero_of_the_shifts": "The blank only adds HfO₂ to HfO₂, which should shift nothing, yet its vacuum step lies 0.26 ± 0.05 V from that of the stack with no layer, for an unknown cause. So the zero of these shifts is unsure by about that much, and those from the blank were mostly more negative than the measured ones. This layer's mean shift is negative from the blank and positive from the stack with no layer, so the calculation doesn't show which way it moves a threshold.", "threshold_shift_of_all_cells_V": {"mean": -0.194, "standard_error": 0.071, "cells": 126, "mean_from_the_stack_with_no_layer": 0.079}, "r2SCAN": {"vacuum_step_hafnia_less_silica_eV": -0.974, "slab_gap_eV": 3.956, "highest_filled_state_shares": {"Si": 0.0, "O": 0.96, "Hf": 0.04, "Ge": 0.0, "Pr": 0.0}, "lowest_empty_state_shares": {"Si": 0.03, "O": 0.59, "Hf": 0.07, "Ge": 0.29, "Pr": 0.03}, "threshold_shift_V": -0.431, "largest_force_left_eV_per_angstrom": 0.295, "dopants": {"Ge": {"effective_coordination_number": 3.99, "oxygen_bond_angstrom": 1.771, "share_of_its_oxygens_on_Si": 0.21, "share_of_its_oxygens_on_Hf": 0.42}, "Pr": {"effective_coordination_number": 5.42, "oxygen_bond_angstrom": 2.451, "share_of_its_oxygens_on_Si": 0.5, "share_of_its_oxygens_on_Hf": 0.4}}, "Si_O_Si_bridges": 44, "oxygens_on_one_Si": 8, "O_O_bonds": 0}, "structure_from_the_learned_potentials": {"cell_angstrom": [10.5, 10.5, 29.0], "elements": "Si O Si O O Si Si O Si O O O O Si O Si O O O O Si O Si O O Si Si Si O O O O Si O O Si O O O Si O O O Si O Si O O O O O O O Si Si O O O O O O O Si Si Si O Si O O Si O O O Hf O O O Hf Hf O Hf O O O O O O O O O O Hf O O O Hf O O O Hf O O O O O Hf O O O Hf O Hf O Hf Hf O Hf O O O O O Hf Hf O Hf Hf O O O Hf O Hf Hf O O Hf O O O Hf O Hf Hf Ge Ge O O O Ge Pr O O O Pr O O O O Ge O O O Ge Ge O O", "tags": "00001100011011111111101000011110101011010100110101001100111000000000110012211121221212212221111111212211222122122122121112221111221221122122211111111111111111111111111", "positions_angstrom": [[4.75, 7.036, 8.619], [2.42, 5.132, 5.873], [0.911, 1.338, 6.138], [9.968, 1.146, 5.369], [8.304, 0.751, 12.002], [7.053, 5.431, 9.227], [4.015, 5.354, 6.251], [6.361, 6.863, 8.829], [9.177, 10.267, 5.802], [10.387, 7.768, 10.053], [1.89, 3.37, 12.987], [8.077, 5.046, 7.972], [2.211, 1.589, 10.784], [3.703, 1.073, 10.384], [5.826, 4.377, 9.483], [0.391, 8.015, 11.628], [3.179, 4.582, 10.158], [10.443, 6.841, 12.644], [4.293, 0.866, 8.912], [2.083, 8.929, 9.252], [1.755, 4.762, 9.367], [4.184, 5.686, 7.86], [3.068, 8.663, 10.522], [8.884, 2.545, 8.084], [4.571, 6.675, 5.463], [6.017, 2.934, 6.226], [1.333, 4.062, 6.467], [6.979, 1.58, 11.598], [2.046, 8.103, 11.667], [5.441, 6.137, 15.268], [3.805, 10.043, 10.99], [9.097, 10.41, 7.442], [1.862, 1.828, 12.367], [2.568, 8.235, 5.482], [4.537, 2.443, 10.864], [8.727, 3.839, 7.111], [10.287, 9.498, 11.938], [6.732, 1.21, 9.989], [7.56, 3.459, 6.022], [7.031, 5.741, 15.13], [10.188, 4.301, 6.474], [7.386, 3.164, 11.859], [1.618, 2.688, 5.632], [0.97, 7.788, 8.835], [1.628, 6.308, 8.871], [9.805, 0.462, 11.495], [4.386, 8.223, 7.559], [0.253, 1.525, 12.35], [6.209, 0.022, 7.478], [9.817, 0.75, 9.891], [0.701, 8.116, 7.3], [10.209, 9.089, 5.282], [0.576, 4.385, 10.388], [4.624, 4.04, 10.537], [6.171, 10.5, 5.848], [0.667, 1.459, 7.738], [7.664, 5.472, 10.802], [5.222, 4.758, 11.891], [4.14, 7.508, 10.059], [5.818, 1.536, 5.387], [7.659, 10.104, 5.272], [1.819, 3.884, 7.988], [4.148, 8.184, 5.936], [5.887, 1.155, 8.588], [1.2, 8.951, 5.996], [4.926, 4.071, 5.834], [9.696, 1.158, 8.328], [5.078, 9.391, 5.347], [4.159, 8.515, 14.632], [6.831, 4.711, 12.056], [1.77, 10.483, 6.008], [5.759, 2.565, 7.797], [4.198, 0.592, 19.558], [4.29, 2.498, 23.304], [0.29, 9.502, 21.715], [6.762, 6.119, 18.172], [10.349, 9.023, 15.185], [5.366, 9.43, 19.562], [6.956, 7.748, 22.201], [4.178, 7.763, 19.77], [4.293, 5.997, 23.302], [3.147, 0.749, 23.725], [2.878, 0.405, 16.306], [5.589, 7.747, 23.673], [8.278, 0.671, 16.248], [0.292, 6.0, 21.715], [5.54, 9.501, 21.717], [1.485, 2.509, 18.189], [0.337, 4.248, 23.67], [8.066, 2.498, 21.912], [8.068, 5.999, 21.91], [2.789, 4.22, 18.472], [6.725, 7.758, 20.073], [1.417, 5.913, 18.129], [4.012, 2.595, 18.049], [5.325, 5.953, 19.612], [6.948, 2.496, 18.156], [9.45, 0.9, 19.43], [8.396, 4.249, 23.723], [0.034, 6.014, 19.581], [5.538, 2.5, 21.716], [3.148, 7.749, 23.724], [9.673, 3.225, 17.453], [1.427, 7.708, 20.023], [0.287, 2.497, 21.712], [9.542, 2.497, 23.3], [3.146, 4.249, 23.728], [1.411, 0.758, 20.061], [5.588, 4.247, 23.672], [9.544, 9.498, 23.303], [6.665, 0.718, 20.041], [9.541, 5.997, 23.3], [0.34, 0.75, 23.672], [7.927, 4.372, 18.046], [1.705, 4.249, 22.199], [2.818, 9.499, 21.913], [2.694, 0.879, 18.24], [5.54, 5.998, 21.715], [9.505, 9.44, 17.766], [9.412, 7.825, 19.808], [1.433, 4.257, 20.076], [8.398, 0.75, 23.727], [4.292, 9.499, 23.302], [6.955, 0.749, 22.202], [7.394, 4.508, 16.103], [0.222, 9.521, 19.559], [7.997, 7.734, 18.401], [8.073, 6.945, 15.411], [2.815, 2.499, 21.914], [2.819, 5.998, 21.913], [5.4, 2.508, 19.57], [5.588, 0.75, 23.674], [1.705, 0.748, 22.198], [2.75, 7.603, 18.283], [4.381, 3.075, 14.359], [8.067, 9.499, 21.919], [1.707, 7.748, 22.199], [6.662, 4.26, 19.955], [8.398, 7.746, 23.727], [0.339, 7.75, 23.671], [6.954, 4.248, 22.199], [9.36, 4.286, 19.703], [7.876, 0.694, 18.209], [0.051, 2.619, 19.591], [4.602, 1.385, 13.879], [2.842, 3.919, 14.432], [2.538, 7.262, 16.237], [6.856, 9.447, 18.134], [1.978, 3.656, 15.964], [4.102, 9.741, 15.92], [10.355, 6.807, 15.586], [5.821, 1.146, 12.634], [0.341, 1.31, 15.716], [7.32, 5.271, 13.484], [10.098, 4.558, 12.375], [9.29, 6.173, 17.836], [3.974, 5.852, 18.057], [2.966, 1.004, 13.24], [2.974, 5.639, 14.137], [3.843, 6.85, 15.133], [10.198, 4.216, 14.754], [5.233, 0.38, 15.139], [4.331, 9.016, 17.548], [0.186, 3.049, 16.005], [9.806, 10.369, 16.067], [4.15, 4.215, 19.971], [1.719, 9.463, 18.226]]}, "structure_after_r2SCAN": {"cell_angstrom": [10.5, 10.5, 29.0], "elements": "Si O Si O O Si Si O Si O O O O Si O Si O O O O Si O Si O O Si Si Si O O O O Si O O Si O O O Si O O O Si O Si O O O O O O O Si Si O O O O O O O Si Si Si O Si O O Si O O O Hf O O O Hf Hf O Hf O O O O O O O O O O Hf O O O Hf O O O Hf O O O O O Hf O O O Hf O Hf O Hf Hf O Hf O O O O O Hf Hf O Hf Hf O O O Hf O Hf Hf O O Hf O O O Hf O Hf Hf Ge Ge O O O Ge Pr O O O Pr O O O O Ge O O O Ge Ge O O", "tags": "00001100011011111111101000011110101011010100110101001100111000000000110012211121221212212221111111212211222122122122121112221111221221122122211111111111111111111111111", "positions_angstrom": [[4.75, 7.036, 8.619], [2.42, 5.132, 5.873], [0.911, 1.338, 6.138], [9.968, 1.146, 5.369], [8.286, 0.728, 11.991], [7.038, 5.423, 9.173], [4.015, 5.354, 6.251], [6.361, 6.863, 8.829], [9.177, 10.267, 5.802], [10.361, 7.701, 10.014], [1.804, 3.371, 12.691], [8.077, 5.046, 7.972], [2.14, 1.521, 10.593], [3.665, 1.035, 10.316], [5.804, 4.379, 9.432], [0.343, 7.948, 11.591], [3.152, 4.615, 10.151], [10.387, 6.732, 12.564], [4.308, 0.809, 8.875], [2.058, 8.939, 9.264], [1.744, 4.782, 9.339], [4.184, 5.686, 7.86], [3.043, 8.642, 10.527], [8.884, 2.545, 8.084], [4.571, 6.675, 5.463], [6.017, 2.934, 6.226], [1.333, 4.062, 6.467], [7.019, 1.614, 11.555], [1.997, 8.067, 11.649], [5.21, 6.2, 14.759], [3.786, 10.024, 10.965], [9.097, 10.41, 7.442], [1.81, 1.814, 12.167], [2.568, 8.235, 5.482], [4.456, 2.439, 10.77], [8.727, 3.839, 7.111], [10.21, 9.425, 11.835], [6.76, 1.262, 9.956], [7.56, 3.459, 6.022], [6.811, 5.883, 14.811], [10.188, 4.301, 6.474], [7.46, 3.208, 11.826], [1.618, 2.688, 5.632], [0.97, 7.788, 8.835], [1.661, 6.326, 8.845], [9.762, 0.399, 11.448], [4.386, 8.223, 7.559], [0.223, 1.475, 12.237], [6.209, 0.022, 7.478], [9.767, 0.722, 9.865], [0.701, 8.116, 7.3], [10.209, 9.089, 5.282], [0.51, 4.371, 10.257], [4.589, 4.029, 10.47], [6.171, 10.5, 5.848], [0.667, 1.459, 7.738], [7.701, 5.448, 10.691], [5.227, 4.723, 11.816], [4.122, 7.496, 10.054], [5.818, 1.536, 5.387], [7.659, 10.104, 5.272], [1.819, 3.884, 7.988], [4.148, 8.184, 5.936], [5.887, 1.155, 8.588], [1.2, 8.951, 5.996], [4.926, 4.071, 5.834], [9.696, 1.158, 8.328], [5.078, 9.391, 5.347], [4.02, 8.561, 13.992], [6.83, 4.752, 11.935], [1.77, 10.483, 6.008], [5.759, 2.565, 7.797], [3.862, 0.487, 18.782], [3.957, 2.431, 22.555], [-0.043, 9.434, 20.966], [6.42, 6.017, 17.491], [10.208, 8.897, 14.501], [5.125, 9.358, 18.826], [6.623, 7.681, 21.452], [3.854, 7.7, 19.115], [3.96, 5.929, 22.554], [2.814, 0.681, 22.977], [2.638, 0.28, 15.662], [5.256, 7.679, 22.924], [8.059, 0.528, 15.446], [-0.041, 5.933, 20.966], [5.208, 9.433, 20.968], [1.008, 2.504, 17.316], [0.004, 4.18, 22.921], [7.733, 2.431, 21.163], [7.736, 5.931, 21.161], [2.47, 4.212, 17.69], [6.411, 7.708, 19.299], [1.051, 5.948, 17.34], [3.582, 2.512, 17.371], [4.989, 5.912, 18.894], [6.49, 2.41, 17.389], [9.092, 0.752, 18.702], [8.064, 4.181, 22.974], [-0.3, 5.948, 18.869], [5.205, 2.432, 20.968], [2.816, 7.682, 22.976], [9.132, 2.858, 16.912], [1.103, 7.625, 19.308], [-0.046, 2.43, 20.964], [9.209, 2.43, 22.551], [2.813, 4.182, 22.979], [1.066, 0.776, 19.286], [5.255, 4.18, 22.924], [9.212, 9.43, 22.555], [6.333, 0.66, 19.294], [9.208, 5.93, 22.552], [0.007, 0.682, 22.923], [7.583, 4.254, 17.475], [1.372, 4.181, 21.45], [2.486, 9.432, 21.164], [2.333, 0.834, 17.543], [5.208, 5.93, 20.967], [9.28, 9.296, 16.979], [9.093, 7.751, 18.979], [1.112, 4.171, 19.281], [8.066, 0.683, 22.979], [3.959, 9.431, 22.553], [6.622, 0.681, 21.453], [7.138, 4.494, 15.532], [-0.148, 9.432, 18.812], [7.667, 7.634, 17.493], [7.695, 7.147, 15.358], [2.483, 2.432, 21.166], [2.486, 5.93, 21.164], [5.027, 2.407, 18.841], [5.256, 0.683, 22.926], [1.372, 0.68, 21.449], [2.457, 7.584, 17.636], [4.357, 3.17, 14.115], [7.734, 9.431, 21.17], [1.374, 7.681, 21.45], [6.342, 4.157, 19.252], [8.065, 7.678, 22.978], [0.006, 7.682, 22.922], [6.621, 4.181, 21.45], [9.034, 4.198, 19.094], [7.565, 0.706, 17.372], [-0.347, 2.519, 18.889], [4.567, 1.482, 13.707], [2.807, 3.998, 14.045], [2.267, 7.327, 15.534], [6.606, 9.429, 17.374], [1.914, 3.794, 15.526], [3.928, 9.684, 15.354], [10.31, 6.714, 15.219], [5.81, 1.226, 12.514], [0.152, 1.188, 15.154], [7.352, 5.538, 13.223], [9.962, 4.45, 12.197], [8.983, 5.942, 17.199], [3.629, 5.839, 17.33], [2.971, 1.065, 13.015], [2.875, 5.662, 13.518], [3.639, 6.919, 14.508], [10.067, 4.156, 14.541], [5.148, 0.398, 14.932], [4.108, 8.851, 16.906], [0.0, 2.865, 15.692], [9.597, 10.224, 15.358], [3.845, 4.168, 19.192], [1.416, 9.405, 17.546]]}, "notes_on_the_results": {"known_limit": "Where our DFT code holds a lanthanide's 4f shell in the core, it uses pslibrary's PAW files with an added f projector. That projector was set by agreement with VASP, so a repeat in VASP isn't wholly independent. "}, "run_times": ["melt and quench of 2 cells with the learned potential PET-MAD, 64 runs (167 atoms): 2,354 to 7,652 s each on 4 vCPUs (AMD EPYC, Intel Xeon).", "r²SCAN relaxation in our DFT code, 128 runs (167 atoms): 115 to 1,089 s each on 16 vCPUs (AMD EPYC, Intel Xeon).", "HSE06 single point in our DFT code, 4 runs (167 atoms): 449 to 905 s each on 16 vCPUs (AMD EPYC, Intel Xeon)."]}